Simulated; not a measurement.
{"formula": "Ba2CdZnO2Se2", "space_group": "P3m1", "property": "electric field gradients and quadrupole couplings", "method": {"name": "r²SCAN", "program": "dft", "known_error": "In our tests on 74 crystals, 83 quadrupole couplings of various elements lay typically 10% from the measured ones, and within 25% four times in five, though small ones can be far off."}, "notes": ["The gradients are for atoms at rest. Vzz is the tensor's principal value of largest size. A coupling is the size of eQVzz/h, for the isotope's tabulated quadrupole moment Q (Stone, IAEA, INDC(NDS)-0833, 2021). A site's number counts its element's sites in the structure's order.", "The remaining notes are on the crystal's structure and ground state.", "The gap of an oxide of Zn, Cd, In or tetravalent Sn in r²SCAN is often half the real one."], "structure": {"cell": {"a": 4.233, "c": 12.513}, "sites": [["Ba", "1a", 0, 0, 0], ["Ba", "1b", "1/3", "2/3", 0.4829], ["Cd", "1c", "2/3", "1/3", 0.7134], ["Zn", "1c", "2/3", "1/3", 0.212], ["O", "1c", "2/3", "1/3", 0.0616], ["O", "1c", "2/3", "1/3", 0.5436], ["Se", "1a", 0, 0, 0.28], ["Se", "1b", "1/3", "2/3", 0.7986]], "relaxed_in": "r²SCAN", "starting_structure": "a calculated one from the Open Quantum Materials Database"}, "values": {"sites": {"Ba1": {"Vzz_1e21_V_per_m2": 11.2, "asymmetry": 0.0, "isotope": "137Ba", "quadrupole_coupling_size_MHz": 63.8, "highest_NQR_line_MHz": 31.9}, "Ba2": {"Vzz_1e21_V_per_m2": 14.6, "asymmetry": 0.0, "isotope": "137Ba", "quadrupole_coupling_size_MHz": 83.2, "highest_NQR_line_MHz": 41.6}, "Cd": {"Vzz_1e21_V_per_m2": -9.72, "asymmetry": 0.0}, "Zn": {"Vzz_1e21_V_per_m2": -7.55, "asymmetry": 0.0, "Vzz_axis": "along c (towards a neighbouring O)", "isotope": "67Zn", "quadrupole_coupling_size_MHz": 22.3, "highest_NQR_line_MHz": 6.68}, "O1": {"Vzz_1e21_V_per_m2": 5.88, "asymmetry": 0.0, "isotope": "17O", "quadrupole_coupling_size_MHz": 3.64, "highest_NQR_line_MHz": 1.09}, "O2": {"Vzz_1e21_V_per_m2": 6.84, "asymmetry": 0.0, "isotope": "17O", "quadrupole_coupling_size_MHz": 4.23, "highest_NQR_line_MHz": 1.27}, "Se1": {"Vzz_1e21_V_per_m2": -15.5, "asymmetry": 0.0}, "Se2": {"Vzz_1e21_V_per_m2": -6.75, "asymmetry": 0.0}}}, "ground_state": {"method": "r²SCAN", "program": "dft", "energy_above_hull_meV_per_atom": 24, "magnetic_order": "none"}, "run_times": {"this_property": ["r²SCAN single point with electric field gradients (8 atoms, 225 k-points): 11 s on 4 vCPUs (AMD EPYC)."]}}